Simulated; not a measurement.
{"formula": "BaAg(SeO4)2", "space_group": "P-1", "property": "Bader charges", "method": {"name": "r²SCAN, with Bader's analysis of the density", "program": "our DFT code", "known_error": "In our tests on over 100 crystals, our DFT code's and VASP's mean charges of an element differed by 0.01 e in the median, and by about 0.3 e at most, in perchlorates, where our DFT code's match a calculation with all the electrons."}, "notes": ["Sites are numbered by element in the order of the structure's list, and are given only where an element's atoms differ by 0.05 e or more.", "A Bader charge is not an oxidation state: in a salt it's usually smaller, and in an alloy it also counts how the atoms share the space.", "Our own script averages the atoms' charges, and gives any maximum of the density on a bond between two like atoms of a non-metal or metalloid to those atoms.", "The remaining notes are on the crystal's structure and ground state.", "r²SCAN can choose the wrong magnetic order, or give one to a crystal that really has none."], "caution": "The crystal's structure or ground state is in some doubt; see the notes after the results.", "values": {"mean_charges_e": {"Ag": 1.17, "Ba": 1.7, "Se": 2.91, "O": -1.09}, "charges_of_unlike_sites_e": {"O1": -1.06, "O2": -1.05, "O3": -1.15, "O4": -1.09}, "mean_basin_volumes_Å3": {"Ag": 15.5, "Ba": 24.2, "Se": 8.4, "O": 15.0}}, "structure": {"cell": {"a": 5.097, "b": 5.126, "c": 8.134, "alpha": 87.09, "beta": 72.43, "gamma": 61.32}, "sites": [["Ag", "1a", 0, 0, 0], ["Ba", "1g", 0, 0.5, 0.5], ["Se", "2i", 0.4825, 0.7684, 0.2409], ["O", "2i", 0.1607, 0.2617, 0.8198], ["O", "2i", 0.2298, 0.0632, 0.1695], ["O", "2i", 0.354, 0.8341, 0.4548], ["O", "2i", 0.4935, 0.4593, 0.1896]], "relaxed_in": "r²SCAN", "starting_structure": "a calculated one from the Alexandria database"}, "ground_state": {"method": "r²SCAN", "program": "our DFT code", "energy_above_hull_meV_per_atom": 46, "magnetic_order": "antiferromagnetic", "kind_of_order_is_decided_in_this_method": false}, "notes_on_the_results": {"notes": ["The remaining notes are on the crystal's structure and ground state.", "The crystal's relaxation began in space group R-3 with 12 atoms in the primitive cell, and didn't keep that symmetry.", "The magnetic order is undecided, since the lowest states are too close to rank with confidence.", "Without a U, the gap in r²SCAN of a compound with moments on an open d shell can be several times too narrow."]}, "run_times": {"this_property": ["Our DFT code, r²SCAN single point with Bader charges (24 atoms, 120 k-points, spin-polarised): 48 s on 16 vCPUs (AMD EPYC)."]}}